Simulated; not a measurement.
{"formula": "BiCo(PO4)2", "space_group": "P-3m1", "property": "refractive index and optical absorption", "method": {"name": "r²SCAN+U by independent particles, moved to HSE06's gap, without excitons, local fields, phonons or spin–orbit coupling", "program": "dft", "known_error": "We have no test on magnets, and in our tests on 54 other crystals with direct gaps over 1.2 eV, it missed the refractive index measured below the gap by 3% on average."}, "notes": ["In a magnet one shift for all transitions is crude, and those within an ion's own shell, which colour many such crystals, are missing. If p, d or f levels of Bi form a band edge, spin–orbit coupling mixes them, which can brighten a weak or forbidden transition, though not one that parity forbids, and can shrink the spread between polarisations.", "The onsets share the error of HSE06's gap. In our tests on 44 magnetic insulators of 3d metals, HSE06 missed the measured gap, mostly an edge of absorption, by 0.7 eV on average, and was usually too wide.", "The remaining notes are on the crystal's structure and ground state.", "In our tests on oxides, the gap in r²SCAN with a U missed measured ones by 0.5 eV on average, and was about as often too wide as too narrow.", "r²SCAN+U can choose the wrong magnetic order, or give one to a crystal that really has none."], "caution": "Some of these results are doubtful; see the notes after them.", "values": {"refractive_index_at_long_wavelengths": 2.07, "electronic_permittivity": 4.27, "refractive_index_at_589_nm": 2.33, "refractive_index_at_589_nm_by_polarisation": {"across c": 2.3, "along c": 2.38}, "birefringence_at_long_wavelengths": 0.072, "birefringence_at_589_nm": 0.105, "abbe_number": null, "onset_of_direct_absorption_at_1_per_μm_eV": 2.33, "onset_above_band_gap_eV": 0.09, "onset_of_direct_absorption_at_10_per_μm_eV": 2.52, "direct_absorption_at_589_nm_per_μm": 0, "efficiency_of_an_ideal_solar_cell_0.5_μm_thick_by_direct_absorption_percent": 14.7}, "structure": {"cell": {"a": 5.119, "c": 6.54}, "sites": [["Bi", "1a", 0, 0, 0], ["Co", "1b", 0, 0, 0.5], ["P", "2d", "1/3", "2/3", 0.23], ["O", "2d", "1/3", "2/3", 0.9971], ["O", "6i", 0.1687, 0.8313, 0.3046]], "relaxed_in": "r²SCAN+U (U = 2.3 eV on Co)", "starting_structure": "a calculated one from the Alexandria database"}, "ground_state": {"method": "r²SCAN+U", "program": "dft", "energy_above_hull_meV_per_atom": 103, "magnetic_order": "antiferromagnetic", "kind_of_order_is_decided_in_this_method": false}, "notes_on_the_results": {"notes": ["Every transition is moved up by 1.16 eV, which makes the least direct gap 2.33 eV, as in HSE06. The band gap in HSE06 is 2.24 eV, and without phonons nothing is absorbed between the two.", "The transition across r²SCAN+U's least direct gap is forbidden or nearly so: its Kane energy 2|p|²/m is under 0.01 eV. No transition at that point up to 3.0 eV higher has a mean Kane energy of 1 eV.", "Some polarisation reaches 1 per μm at 2.33 eV, and at 2.42 eV all of them do, a spread of 0.08 eV. By axis, it is first reached at 2.33 eV across c and 2.37 eV along c.", "Up to 9 eV, the mean ε₂, smoothed by 0.1 eV, has 5 peaks, of which the lowest in energy and the most prominent are 4.0 at 2.7 eV, 3.6 at 6.8 eV, 4.3 at 7.6 eV and 4.9 at 8.4 eV.", "The mean index rises by 0.6489 from 656 to 486 nm, for an Abbe number of 2.0, which doesn't count, since the crystal absorbs at or near those wavelengths.", "Sunlight (AM1.5G) offers 9.9 mA/cm² above the band gap of 2.24 eV, of which a film 500 nm thick on a mirror, with no reflection at its front, absorbs 8.2 by direct transitions. With only the radiative loss of a perfect absorber with that gap, a film's efficiency would be 14.7%.", "The order of its spins splits polarisations that the given structure makes alike, so the spread of the onsets is unsure, and the birefringence may owe something to that order."]}, "run_times": {"this_property": ["HSE06 single point with band energies (24 atoms, 24 k-points, bands at 5 k-points, spin-polarised): 68 s on 16 vCPUs (AMD EPYC).", "r²SCAN+U single point with independent-particle optics (24 atoms, 120 k-points, 60-point k-mesh for the optics, 167 bands, k·p interpolation between the k-points, spin-polarised): 60 s on 16 vCPUs (AMD EPYC).", "r²SCAN+U single point with independent-particle optics (24 atoms, 120 k-points, 1 k-point for the optics, 41 empty bands, spin-polarised): 35 s on 16 vCPUs (AMD EPYC).", "Together these used 43 vCPU-minutes."]}}